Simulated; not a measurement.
{"series": "Wet etching by peracetic acid, as an oxidant, with 3 further water molecules: Ge–GeH₃, with H or F on the centre", "what_changes": "the number of F groups on the centre", "about": "These values are gathered from the members' own records, and the series may have further members that aren't given here. A pair of members is compared in the methods that have both. The methods disagree on it if two put it in opposite orders, each by more than any stated margin, and it's otherwise too close to tell if one is within that margin. Signs are counted likewise. A percentage is null where the mean size is within the margin. Agreement between methods doesn't show that they're right.", "quantities": [{"quantity": "the free-energy barrier at 25 °C, in kJ/mol, as the largest rise from the separate reactants, their complex or an intermediate", "methods_and_checks": ["Each cluster is a free molecule, whose name gives the bond that breaks after a dash, or as atoms 1 and 2 of its SMILES, and one step's rate isn't a film's etch rate. The functionals' values are def2-TZVPD single points by PySCF 2.15.1, in SMD water unless another continuum is named, on B3LYP-D4's structures, which a learned potential proposed, and with B3LYP-D4's vibrations. Any CCSD(T) is Psi4 1.11's DLPNO, with MP2's correction to the basis limit and ωB97M-V's solvation. The separate reactants are the cluster alone, and the etchant with its waters, each at 1 mol/L but for water, which is pure. Every method's barrier is along the path whose top is the lowest found by ωB97M-V, though it may start from a minimum beside that path, and every method's highest free energy is on that same path, which needn't be the lowest by the other methods. These calculations missed their check against measurements. ωB97M-V's barriers are 13 kJ/mol (17%) off on average for molecules in water, and order 49 of 53 clearly different pairs rightly, but its differences are about as far off as the measured ones are large. Against films' etch rates it's 27 kJ/mol (30%) off for Si, Ge and their compounds, and 44 (54%) too low for metals' oxides. It orders only 24 of 35 clear pairs of films rightly, and wrongly makes nitride faster than silica in dilute HF, and Ge slower than Si in H₂O₂.", "In our oxidations by peroxides, ωB97M-V is on average 14 kJ/mol (about 12% of the barrier) above CCSD(T) at 100 highest saddles whose O–O is over 1.7 Å, by up to 49, but on average level with it at 292 shorter ones. So a barrier with a long O–O is probably too high, and its choice between two mechanisms with unlike O–O lengths is unreliable.", "The products' complex is the lowest oxidised form that was found, which may lie further steps beyond the last saddle."], "members": [{"member": "GeH₃–GeH₃", "note": "Oxidation in one step. Its record lists a doubt.", "ωB97M-V": 153.6, "PBE0-D3(BJ)": 132.7, "r²SCAN-D4": 95.5, "LC-ωPBE-D3(BJ)": 180.1, "ωB97M-V in C-PCM": 164.0}, {"member": "GeH₂F–GeH₃", "note": "Oxidation in several steps.", "ωB97M-V": 127.5, "PBE0-D3(BJ)": 106.9, "r²SCAN-D4": 70.2, "LC-ωPBE-D3(BJ)": 147.5, "ωB97M-V in C-PCM": 133.7}, {"member": "GeHF₂–GeH₃", "note": "Oxidation in several steps.", "ωB97M-V": 115.6, "PBE0-D3(BJ)": 96.9, "r²SCAN-D4": 54.1, "LC-ωPBE-D3(BJ)": 137.4, "ωB97M-V in C-PCM": 126.8}, {"member": "GeF₃–GeH₃", "note": "Oxidation in several steps. Its record lists a doubt.", "ωB97M-V": 78.0, "PBE0-D3(BJ)": 77.6, "LC-ωPBE-D3(BJ)": 113.9, "ωB97M-V in C-PCM": 79.1}]}, {"quantity": "the path's highest free energy above the separate reactants at 25 °C, in kJ/mol", "methods_and_checks": ["Each cluster is a free molecule, whose name gives the bond that breaks after a dash, or as atoms 1 and 2 of its SMILES, and one step's rate isn't a film's etch rate. The functionals' values are def2-TZVPD single points by PySCF 2.15.1, in SMD water unless another continuum is named, on B3LYP-D4's structures, which a learned potential proposed, and with B3LYP-D4's vibrations. Any CCSD(T) is Psi4 1.11's DLPNO, with MP2's correction to the basis limit and ωB97M-V's solvation. The separate reactants are the cluster alone, and the etchant with its waters, each at 1 mol/L but for water, which is pure. Every method's barrier is along the path whose top is the lowest found by ωB97M-V, though it may start from a minimum beside that path, and every method's highest free energy is on that same path, which needn't be the lowest by the other methods. These calculations missed their check against measurements. ωB97M-V's barriers are 13 kJ/mol (17%) off on average for molecules in water, and order 49 of 53 clearly different pairs rightly, but its differences are about as far off as the measured ones are large. Against films' etch rates it's 27 kJ/mol (30%) off for Si, Ge and their compounds, and 44 (54%) too low for metals' oxides. It orders only 24 of 35 clear pairs of films rightly, and wrongly makes nitride faster than silica in dilute HF, and Ge slower than Si in H₂O₂.", "In our oxidations by peroxides, ωB97M-V is on average 14 kJ/mol (about 12% of the barrier) above CCSD(T) at 100 highest saddles whose O–O is over 1.7 Å, by up to 49, but on average level with it at 292 shorter ones. So a barrier with a long O–O is probably too high, and its choice between two mechanisms with unlike O–O lengths is unreliable.", "The products' complex is the lowest oxidised form that was found, which may lie further steps beyond the last saddle."], "members": [{"member": "GeH₃–GeH₃", "ωB97M-V": 153.6, "PBE0-D3(BJ)": 132.7, "r²SCAN-D4": 95.5, "LC-ωPBE-D3(BJ)": 180.1, "ωB97M-V in C-PCM": 164.0}, {"member": "GeH₂F–GeH₃", "ωB97M-V": 127.5, "PBE0-D3(BJ)": 106.9, "r²SCAN-D4": 70.2, "LC-ωPBE-D3(BJ)": 147.5, "ωB97M-V in C-PCM": 133.7}, {"member": "GeHF₂–GeH₃", "ωB97M-V": 115.6, "PBE0-D3(BJ)": 96.9, "r²SCAN-D4": 54.1, "LC-ωPBE-D3(BJ)": 137.4, "ωB97M-V in C-PCM": 126.8}, {"member": "GeF₃–GeH₃", "ωB97M-V": 78.0, "PBE0-D3(BJ)": 77.6, "LC-ωPBE-D3(BJ)": 113.9, "ωB97M-V in C-PCM": 79.1}]}, {"quantity": "the free energy of the whole reaction with the neutral reagent, between separate molecules with no explicit water at 25 °C, in kJ/mol", "methods_and_checks": ["Each cluster is a free molecule, whose name gives the bond that breaks after a dash, or as atoms 1 and 2 of its SMILES, and one step's rate isn't a film's etch rate. The functionals' values are def2-TZVPD single points by PySCF 2.15.1, in SMD water unless another continuum is named, on B3LYP-D4's structures, which a learned potential proposed, and with B3LYP-D4's vibrations. Any CCSD(T) is Psi4 1.11's DLPNO, with MP2's correction to the basis limit and ωB97M-V's solvation. The separate reactants are the cluster alone, and the etchant with its waters, each at 1 mol/L but for water, which is pure.", "Against eight measured equilibria, ωB97M-V's net reactions are 28 kJ/mol (109%) too favourable for the four in which HF replaces a borate's OH, and 6 (47%) off on average for the rest."], "members": [{"member": "GeH₃–GeH₃", "ωB97M-V": -350.0, "PBE0-D3(BJ)": -331.4, "r²SCAN-D4": -333.1, "LC-ωPBE-D3(BJ)": -349.0, "CCSD(T)": -353.9, "ωB97M-V in C-PCM": -342.4}, {"member": "GeH₂F–GeH₃", "ωB97M-V": -370.2, "PBE0-D3(BJ)": -352.0, "r²SCAN-D4": -355.0, "LC-ωPBE-D3(BJ)": -369.9, "CCSD(T)": -375.4, "ωB97M-V in C-PCM": -365.0}, {"member": "GeHF₂–GeH₃", "ωB97M-V": -370.1, "PBE0-D3(BJ)": -352.6, "r²SCAN-D4": -356.4, "LC-ωPBE-D3(BJ)": -371.3, "CCSD(T)": -376.6, "ωB97M-V in C-PCM": -368.7}, {"member": "GeF₃–GeH₃", "ωB97M-V": -331.4, "PBE0-D3(BJ)": -317.1, "r²SCAN-D4": -321.0, "LC-ωPBE-D3(BJ)": -336.0, "CCSD(T)": -341.5, "ωB97M-V in C-PCM": -336.0}], "agreement": {"margin": 4.0, "all methods": {"on_each_member's_sign": {"agree": 4, "disagree": 0}, "on_each_pair's_order": {"agree": 5, "disagree": 0, "too_close_to_tell": 1}}, "PBE0-D3(BJ) against ωB97M-V": {"on_each_member's_sign": {"agree": 4, "disagree": 0}, "on_each_pair's_order": {"agree": 5, "disagree": 0, "too_close_to_tell": 1}, "mean_difference": 17.1, "mean_absolute_difference_as_percent_of_the_mean_size": 4.8, "mean_absolute_difference_in_changes_between_members_as_percent_of_their_mean_size": 10.0}, "r²SCAN-D4 against ωB97M-V": {"on_each_member's_sign": {"agree": 4, "disagree": 0}, "on_each_pair's_order": {"agree": 5, "disagree": 0, "too_close_to_tell": 1}, "mean_difference": 14.0, "mean_absolute_difference_as_percent_of_the_mean_size": 4.0, "mean_absolute_difference_in_changes_between_members_as_percent_of_their_mean_size": 15.4}, "LC-ωPBE-D3(BJ) against ωB97M-V": {"on_each_member's_sign": {"agree": 4, "disagree": 0}, "on_each_pair's_order": {"agree": 5, "disagree": 0, "too_close_to_tell": 1}, "mean_difference": -1.12, "mean_absolute_difference_as_percent_of_the_mean_size": 0.5, "mean_absolute_difference_in_changes_between_members_as_percent_of_their_mean_size": 13.4}, "CCSD(T) against ωB97M-V": {"on_each_member's_sign": {"agree": 4, "disagree": 0}, "on_each_pair's_order": {"agree": 5, "disagree": 0, "too_close_to_tell": 1}, "mean_difference": -6.42, "mean_absolute_difference_as_percent_of_the_mean_size": 1.8, "mean_absolute_difference_in_changes_between_members_as_percent_of_their_mean_size": 14.6}, "ωB97M-V in C-PCM against ωB97M-V": {"on_each_member's_sign": {"agree": 4, "disagree": 0}, "on_each_pair's_order": {"agree": 5, "disagree": 0, "too_close_to_tell": 1}, "mean_difference": 2.4, "mean_absolute_difference_as_percent_of_the_mean_size": 1.3, "mean_absolute_difference_in_changes_between_members_as_percent_of_their_mean_size": 29.6}}}]}